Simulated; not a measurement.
{"material": "amorphous Sb₉Se₉₁", "nominal_atomic_percent": {"Sb": 9.0, "Se": 91.0}, "how_its_cells_were_made": "A learned potential (a NEP) cooled 6 melts of about 100 atoms (starting temperature 1200 K) at 0.7 K/ps, under 0.3 GPa, and another, PET-MAD, annealed them. VASP, in r²SCAN+rVV10 without spin, then relaxed each glass's atoms and volume at 0 K. The melts were cooled under a load, which was chosen to bring six trial glasses near their measured densities. So fast a quench leaves more disorder than a real glass has, and the composition may really crystallise or unmix.", "cell": "Number 1 of 6. One cell's values scatter about the glass's.", "atoms_in_the_cell": {"Sb": 10, "Se": 94}, "structure": {"method": "A learned potential's quench, last relaxed in r²SCAN+rVV10 by our DFT code.", "cubic_cell_side_angstrom": 14.659, "positions_angstrom": {"Sb": [[3.51, 4.84, 2.4], [2.42, 5.95, 6.43], [11.48, 8.67, 11.73], [7.31, 13.13, 1.05], [6.35, 2.0, 0.02], [8.62, 8.37, 8.77], [14.5, 8.84, 4.87], [11.38, 4.12, 3.64], [1.49, 2.68, 5.17], [4.14, 0.61, 2.77]], "Se": [[4.7, 3.94, 12.5], [13.16, 5.95, 7.31], [2.87, 8.8, 0.2], [2.8, 0.25, 5.94], [11.35, 1.45, 13.63], [13.54, 11.9, 12.23], [2.98, 0.03, 11.2], [10.67, 12.57, 14.46], [6.92, 6.97, 6.28], [4.17, 3.04, 4.18], [14.29, 11.03, 6.27], [7.14, 3.81, 8.36], [6.6, 6.02, 4.14], [0.21, 5.32, 12.08], [5.22, 12.57, 5.98], [0.33, 11.33, 13.94], [0.3, 1.71, 14.24], [11.57, 7.56, 6.74], [12.75, 1.91, 3.49], [4.71, 12.47, 1.35], [0.44, 7.32, 7.6], [13.63, 0.93, 11.09], [6.94, 0.94, 2.35], [11.51, 6.02, 10.94], [1.25, 0.58, 2.77], [13.11, 3.07, 10.13], [2.71, 10.0, 11.18], [6.06, 4.61, 1.36], [7.88, 2.48, 4.92], [14.11, 10.58, 10.32], [1.15, 5.24, 4.25], [8.76, 9.26, 5.51], [5.29, 8.0, 9.79], [2.14, 13.25, 9.6], [13.14, 0.43, 0.16], [1.73, 13.23, 14.22], [9.33, 5.3, 10.04], [7.77, 6.04, 11.65], [13.24, 14.16, 9.29], [9.85, 1.71, 0.76], [9.01, 8.26, 1.16], [0.64, 14.38, 8.14], [5.57, 5.46, 7.6], [9.25, 12.91, 9.15], [7.05, 14.34, 13.46], [7.1, 12.36, 9.93], [11.55, 5.27, 13.2], [5.01, 9.81, 11.37], [7.97, 10.48, 7.36], [10.67, 10.96, 3.14], [2.14, 5.92, 10.88], [1.24, 13.83, 4.62], [3.18, 10.49, 3.65], [8.52, 8.75, 11.34], [7.47, 13.23, 5.08], [0.86, 7.96, 1.3], [3.98, 12.84, 13.74], [11.21, 8.91, 8.74], [4.64, 9.49, 8.1], [11.57, 7.44, 14.14], [9.48, 7.06, 3.12], [3.89, 6.98, 13.81], [0.27, 9.95, 2.44], [14.58, 3.71, 0.88], [9.65, 11.04, 12.96], [5.33, 10.65, 4.6], [11.93, 13.69, 5.46], [5.64, 13.82, 8.79], [10.15, 14.25, 10.85], [5.02, 0.91, 10.19], [3.76, 1.66, 0.47], [6.22, 9.48, 14.53], [1.81, 3.67, 7.55], [4.48, 6.92, 3.63], [2.43, 9.92, 8.75], [6.07, 6.64, 0.1], [11.74, 7.6, 3.6], [3.32, 3.94, 10.53], [2.33, 9.16, 5.48], [8.76, 3.75, 6.65], [7.21, 9.67, 1.98], [8.26, 0.4, 6.18], [1.29, 5.08, 14.26], [9.62, 1.84, 10.38], [9.9, 3.94, 1.49], [12.08, 11.73, 6.71], [12.84, 5.91, 2.38], [6.9, 3.66, 11.81], [10.28, 13.14, 3.78], [13.52, 2.17, 5.7], [12.04, 11.28, 1.2], [7.28, 11.38, 13.41], [14.14, 8.42, 11.28], [11.25, 2.54, 8.83]]}}, "density": {"method": "The volume that VASP's r²SCAN+rVV10 gave after the learned potential's quench.", "known_error": "It was about 4% under the measured density in 32 chalcogenide glasses and films.", "g_per_cm3": 4.56}, "thermal_conductivity": {"method": "Calculated by the harmonic theory of Allen and Feldman, in r²SCAN+rVV10 without spin, by our plane-wave PAW DFT code. That relaxed the cell's atoms again at its volume, to 0.003 eV/Å, and found its force constants by perturbation theory, at 300 eV and Γ. They were interpolated to 4×4×4 wavevectors. The long-ranged forces of the Born charges are left out in this cell, where the filled and empty levels at that k-point, which may be a defect's, lie within 0.5 eV, and the levels there are smeared by 0.05 eV. A mode's diffusivity sums its couplings to the others by the heat flux, and we gave that sum's delta function a Gaussian's standard deviation of 0.32 meV, which is four spacings of the lower half of the modes. The modes have Bose–Einstein statistics, and the structure is frozen at every temperature. Anharmonicity, the long free paths of sound waves, any electrons' heat and a film's interfaces are left out.", "known_error": "It usually reads low, and it failed its check on changes. For about 35 chalcogenide glasses and films at room temperature, it gave a median of about 0.75 of the measured value, and 0.6 to 1.15 for eight in ten. Most bulk selenides read about 0.7, as did Ge₂Sb₂Te₅, the best-measured film, while one laboratory's films and two Te-rich glasses mostly read high. It followed the changes among bulk Ge–Ga–Se glasses, but among like tellurides it did worse than assuming none. Other temperatures are unchecked, and many such glasses soften or crystallise below 600 K.", "cautions": ["Some of these results are doubtful; see the notes after them."], "at_300_k_w_per_m_k": 0.154, "along_x_y_and_z_at_300_k_w_per_m_k": [0.176, 0.155, 0.13], "by_temperature_w_per_m_k": {"100 K": 0.143, "150 K": 0.149, "200 K": 0.152, "250 K": 0.153, "300 K": 0.154, "400 K": 0.155, "500 K": 0.155, "600 K": 0.155}, "notes_on_the_results": {"cautions": ["In this cell, some interpolated modes away from Γ are imaginary, and are left out."]}}, "run_times": ["r²SCAN+rVV10 relaxation, perturbation theory and Allen–Feldman sums in our DFT code (104 atoms): 1,195 s on 16 vCPUs (AMD EPYC)."]}